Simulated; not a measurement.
{"material": "amorphous Si₆₆Ca₃₄ oxynitride with 52% N", "nominal_atomic_percent": {"Ca": 14.67, "N": 29.56, "O": 27.29, "Si": 28.48}, "how_its_cells_were_made": "The learned potential PET-MAD-S 1.6 cooled 6 melts of about 102 atoms (starting temperature 3500 to 4200 K) at 77 to 92 K/ps, with its pressure corrected to DFT's, to 45% of their starting temperature, and then to 300 K in a few ps. VASP, in r²SCAN+rVV10 without spin, then relaxed each glass's atoms and volume at 0 K. Springs kept the hot anions from pairing. So fast a quench leaves more disorder than a real glass has, and the composition may really crystallise or unmix.", "cells": 6, "density": {"method": "The volume that VASP's r²SCAN+rVV10 gave after the learned potential's quench.", "known_error": "It was 4% from the measured density (root mean square) in 45 oxide glasses and dense films.", "g_per_cm3": 2.87}, "thermal_conductivity": {"method": "Calculated by the harmonic theory of Allen and Feldman, in r²SCAN+rVV10 without spin, by our plane-wave PAW DFT code. That relaxed each cell's atoms again at its volume, to 0.003 eV/Å, and found its force constants by perturbation theory, at 500 eV and Γ. They were interpolated to 4×4×4 wavevectors, with the long-ranged forces of the Born charges. A mode's diffusivity sums its couplings to the others by the heat flux, and we gave that sum's delta function a Gaussian's standard deviation of 1.4 meV, which is four spacings of the lower half of the modes. The modes have Bose–Einstein statistics, and the structure is frozen at every temperature. Anharmonicity, the long free paths of sound waves, any electrons' heat and a film's interfaces are left out.", "known_error": "It usually reads low, and it failed its check on films. For about 55 bulk oxide glasses at room temperature, it gave a median 0.8 of the measured value, and 0.65 to 1.1 for eight in ten. About a quarter of those were measured as diffusivities, which we multiplied by our own heat capacities. For 19 oxide and nitride films the median was 0.8 too, but that range was 0.5 to 1.6, and it predicted the changes between one laboratory's films no better than assuming none. In–Zn and In–Ga–Zn oxides read 0.45 to 0.75, and no oxide of Hf or Zr could be checked. Other temperatures are nearly unchecked, and the cold values can be much lower still, as Si₃N₄'s was at 100 K.", "numerical_tests": "In tests on three to fourteen oxide cells each, other k-points, a higher cutoff or HSE06 moved the value at 300 K by under 2%. Twice the atoms moved Al₂O₃'s by 2%, and SiO₂'s by −1 ± 8%. VASP's force constants, with our own sum, agreed within 3% in two cells.", "at_300_k_w_per_m_k": 0.954, "its_standard_error_over_the_cells": 0.03, "by_cell_at_300_k_w_per_m_k": {"1": 1.02, "2": 0.893, "3": 0.914, "4": 0.952, "5": 0.903, "6": 1.04}, "thermal_diffusivity_at_300_k_mm2_per_s": 0.47, "by_temperature_w_per_m_k": {"100 K": 0.445, "150 K": 0.644, "200 K": 0.783, "250 K": 0.881, "300 K": 0.954, "400 K": 1.05, "500 K": 1.11, "600 K": 1.15}}, "minimum_thermal_conductivity": {"method": "Cahill and Pohl's formula, for comparison, with the speeds of sound from Voigt's averages of VASP's r²SCAN+rVV10 elastic constants. For those a learned potential proposed how the ions follow a strain.", "known_error": "For about 75 oxides and nitrides, the value at 300 K was a median 1.0 times the measured one, and 0.7 to 1.6 for eight in ten. Such cells' Young's moduli average about a fifth under the measured ones, so the speeds are probably a tenth low.", "longitudinal_and_transverse_speeds_km_per_s": [7.09, 3.99], "at_300_k_w_per_m_k": 1.2, "at_high_temperature_w_per_m_k": 1.5}, "thermodynamics": {"method": "Our harmonic sums over the same r²SCAN+rVV10 modes of our DFT code, at constant volume.", "known_error": "They weren't checked against measurements. They leave out anharmonicity, expansion, the glass transition and the configurational entropy.", "heat_capacity_j_per_g_k": {"100 K": 0.243, "150 K": 0.393, "200 K": 0.518, "250 K": 0.621, "300 K": 0.706, "400 K": 0.828, "500 K": 0.907, "600 K": 0.96}, "vibrational_entropy_at_300_k_j_per_k_and_mole_of_atoms": 14.5, "zero_point_energy_mev_per_atom": 94.4}, "vibrations": {"method": "Our sums over the same harmonic r²SCAN+rVV10 modes and Allen–Feldman diffusivities of our DFT code, with the cells pooled. A participation ratio is 1 where all atoms share a mode's energy equally.", "known_error": "They weren't checked against measurements. In four cells of various glasses, VASP's wavenumbers agreed within about 5 cm⁻¹ (root mean square). So small a cell describes the lowest band poorly, and overstates a localised mode's participation ratio.", "columns": ["per cent of the modes", "their mean diffusivity in mm²/s", "per cent of the conductivity at 300 K", "their mean participation ratio at Γ", "per cent of the infrared intensity at Γ, by the Born charges of every cell"], "by_wavenumber_per_cm": {"0 to 100": [4.1, 0.961, 13.0, 0.23, 0.7], "100 to 200": [13.6, 0.636, 27.8, 0.31, 2.9], "200 to 300": [14.3, 0.548, 23.5, 0.41, 4.4], "300 to 400": [13.2, 0.435, 15.3, 0.46, 5.2], "400 to 500": [12.2, 0.358, 10.1, 0.43, 8.6], "500 to 600": [7.5, 0.256, 3.8, 0.37, 5.8], "600 to 700": [6.1, 0.184, 1.8, 0.26, 5.8], "700 to 800": [6.8, 0.181, 1.6, 0.24, 11.3], "800 to 900": [7.2, 0.187, 1.3, 0.2, 21.2], "900 to 1000": [6.6, 0.206, 1.0, 0.16, 16.6], "1000 to 1100": [4.8, 0.205, 0.6, 0.11, 11.0], "1100 to 1200": [2.9, 0.141, 0.2, 0.06, 4.8], "1200 to 1300": [0.5, 0.081, 0.0, 0.02, 1.3], "1300 to 1400": [0.1, 0.041, 0.0, 0.01, 0.4]}}, "dielectric_response": {"method": "Perturbation theory in r²SCAN+rVV10 by our DFT code, on a shifted 2×2×2 mesh, with the ions' part from the harmonic modes at Γ. One soft mode can dominate that part in a cell, so these are medians over every cell.", "known_error": "These weren't themselves checked against measurements. In 356 oxide cells both constants were a median 2% above those of a method in VASP, whose static constant erred by about 25% against measured oxides. That one was 1.6 to 1.8 times too high for five of nine films with much La or Zr, and only 0.4 to 0.6 of the four highest measured constants, those of Nb₂O₅, SrTa₂O₆, LaLuO₃ and a bismuth borate.", "electronic_dielectric_constant": 3.38, "static_dielectric_constant": 9.78, "mean_born_charges_e": {"Ca": 2.4, "N": -2.3, "O": -2.0, "Si": 3.07}}, "run_times": ["r²SCAN+rVV10 relaxation, perturbation theory with a field and Allen–Feldman sums in our DFT code, 6 runs (100 to 102 atoms): 410 to 457 s each on 16 vCPUs (AMD EPYC)."]}